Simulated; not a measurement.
{"subject": "A step of wet etching: the Si–Cl bond of Si(SiH₃)₃–Cl, attacked in water by OH⁻, with 4 further water molecules", "context": "The cluster is a free molecule that stands for one site of silicon after a halogen's etch, with no lattice to hold it. The etchant is met in TMAH, KOH and ammonia baths. Clusters and etchants are crossed systematically, so this needn't be a workable etch, and one step's rate isn't a film's etch rate.", "cluster_smiles": "[SiH3][Si:1]([SiH3])([SiH3])[Cl:2]", "etchant_smiles": "[OH-:3]", "numbered_atoms": "1 is the centre, 2 leaves it, and 3 or an atom like it attacks. Protons on N, O, S and halogens are free to move, so the names are of the starting forms.", "total_charge": -1, "method": {"search": "A learned potential (OrbMol-v2), with a correction for the solvent that we fitted to DFT, searched at random for the complexes, intermediates and saddles, with protons passing directly or by way of the other molecules. It kept only paths on which the named etchant breaks the named bond, though a water may bind the centre too, and which leave the cluster's other bonds whole. So an attack by another of the molecules, on another bond or on a capping group may be faster. Most of that search ran on a quicker network that we taught to copy the potential, which then refined the lowest. All structures are closed shells, so no path by way of radicals, or of the solid's own electrons and holes, was searched.", "structures_and_vibrations": "B3LYP-D4 in PySCF, in a C-PCM continuum of water with SMD's radii (but at least 2 Å for metals), then converged the lowest candidates, followed each saddle downhill to both its ends by relaxations in short steps, and gave the vibrations, by differences of its forces. Its basis is def2-SVP on H to F, and def2-TZVP on heavier atoms without the main groups' f functions, with diffuse functions on N, chalcogens and halogens. Every structure, vibration and energy here is from DFT or beyond. ", "energies": "Final energies are single points by PySCF, in the def2-TZVPD basis with density fitting, in SMD's continuum of water at 25 °C, with SMD18's radii for Br and I and at least 2 Å for each metal. Elements past Kr have def2's scalar-relativistic core potentials, and there is no other relativity, no spin–orbit coupling and no counterpoise correction. The second continuum is C-PCM, with 1.2 times the van der Waals radii (1.32 Å for H, and at least 2.4 Å for metals) and no surface tensions. The values in a vacuum are on the same structures. There most ions with two or more negative charges don't bind their last electrons, which only the basis holds in. CCSD(T) is a composite estimate of its basis limit in a vacuum, with ωB97M-V's solvation energy added: Hartree–Fock in quadruple zeta, MP2's correlation extrapolated from triple and quadruple zeta (both by PySCF), and Psi4's DLPNO-CCSD(T) less its local MP2 in triple zeta, with its normal cut-offs, but for a tight one on pairs and looser ones on triples. The bases are jun-cc-pV(n+d)Z for H, B to F and Al to Cl, cc-pwCVnZ for the d block, and aug-cc-pwCVnZ less its highest diffuse shell for the heavier p block, with core potentials from Cu on. The d block's outer cores and the heavier p block's d shells are correlated, and other cores are frozen. On 14 small reactions of ours, the local approximation was 0.014 eV (0.6% of their mean size) from canonical CCSD(T) on average, and at most 0.04 eV (3%), and bound every complex a little too weakly.", "charges_and_bond_orders": "Charges, Wiberg's bond orders (both in intrinsic atomic orbitals) and frontier levels are ωB97M-V's in SMD. Atoms are numbered by their lines in that point's own structure, and angles are in degrees.", "free_energies": "A free energy adds to each method's energy the zero-point and thermal terms of a rigid rotor and harmonic oscillator, with Grimme's free-rotor entropy for soft modes, at 1 mol/L. Each state is the lowest arrangement that was found for it, with no symmetry number or entropy of conformers, so values are for one bond. Changes of conformer and of hydrogen bonds, the moves of protons away from an intermediate's centre or within the reactants' and products' complexes, and a metal's uptake of water are all taken to be fast.", "barriers_and_rates": "The barrier is the largest rise in free energy along the path, from the separate reactants, their complex, or any intermediate that is reached before that rise's top. B3LYP-D4, with estimated thermal terms, judges which minima off the path are so reached. But where such a minimum seemed deep enough to raise the barrier, and its way in lay within about 30 kJ/mol of that top, ωB97M-V at 25 °C settles it for all methods. Every method's barrier is along the path that is lowest by ωB97M-V, which needn't be its own lowest. Rates are Eyring's, with no tunnelling or recrossing. The continuum is that of pure water at 25 °C at every temperature, which is a rough stand-in for a hot or concentrated bath, and its own entropy is counted in the energy. Bringing molecules together costs a gas's entropy here, so a barrier from the separate reactants probably grows too fast with temperature, by roughly 15 kJ/mol in 100 K, and these rates give no reliable activation energy."}, "known_errors": "These calculations missed their check against measurements, in every method. On 31 measured rates of molecules in water, ωB97M-V's barriers are 13 kJ/mol (17%) off on average, which is over a hundredfold in rate. It orders 49 of 53 clearly different pairs of molecules' rates rightly, but its differences are about as far off as the measured ones are large. Against 19 etch rates of Si, Ge and their compounds, each taken as one site's barrier, it's 27 kJ/mol (30%) off, and orders only 16 of 21 clear pairs rightly, so it doesn't predict selectivities. Its 22 activation energies are 30 kJ/mol (51%) too low on average. No molecule tested an oxidation, fluoride's attack on Si, or any bond of Si or Ge but Si–O, and nothing tested HfO₂, ZrO₂, a low-k film or any III–V compound but AlN. Water's own path also runs in such a bath, so a barrier above water's doesn't mean that this etchant slows the step. In our own tests, three new searches in place of the one, with an earlier and less thorough way of following them up, moved 102 barriers by 4 kJ/mol (6%) on average, 13 of them by over 10, and by at most 26. Converging and vibrating the structures again in a triple-zeta basis on every atom moved 21 smaller cases' barriers by 1.2 kJ/mol (1.4%) on average, and by at most 4. The forces leave out the grid's response. Adding it, on a finer grid, moved 34 structures' free energies by 0.3 kJ/mol on average (0.4% of a typical barrier), and by at most 3.", "separate_reactants": {"about": "The zero of every level is the cluster alone at 1 mol/L, and the etchant together with its waters at 1 mol/L, each in the continuum. The etchant's waters are arranged as in a further search, for forms with fewer hydrogen bonds, whose softer vibrations lower the free energy. ", "cluster": {"centre": "Si2", "centre's_charge": 0.22, "centre's_neighbours": [{"atoms": "Si2–Cl5", "group": "Cl, which leaves", "length_ang": 2.128, "bond_order": 0.82, "charge": -0.38, "hydrogen_bonds_accepted": 0}, {"atoms": "Si2–Si1", "group": "SiH₃", "length_ang": 2.348, "bond_order": 0.97, "charge": 0.42, "angle_from_the_leaving_atom": 107}, {"atoms": "Si2–Si3", "group": "SiH₃", "length_ang": 2.348, "bond_order": 0.97, "charge": 0.41, "angle_from_the_leaving_atom": 106}, {"atoms": "Si2–Si4", "group": "SiH₃", "length_ang": 2.348, "bond_order": 0.97, "charge": 0.42, "angle_from_the_leaving_atom": 107}], "highest_filled_eV": -9.617, "lowest_empty_eV": 0.582}, "etchant_with_its_waters": {"molecules": "OH⁻ + 4 H₂O", "highest_filled_eV": -9.997}}, "mechanism": "associative: the centre takes a new group, and the bond breaks afterwards", "lowest_path_found": [{"point": "the reactants' complex", "molecules": "Si₄H₉Cl + OH⁻ + 4 H₂O", "free_energy_at_25_C_kJ_per_mol": {"ωB97M-V": 32.3, "PBE0-D3(BJ)": 36.0, "r²SCAN-D4": 34.3, "LC-ωPBE-D3(BJ)": 37.4, "ωB97M-V in C-PCM": 24.6}, "energy_without_thermal_terms_by_ωB97M-V_kJ_per_mol": -34.3, "centre": "Si2", "centre's_charge": 0.25, "centre's_neighbours": [{"atoms": "Si2–Cl5", "group": "Cl, which leaves", "length_ang": 2.192, "bond_order": 0.71, "charge": -0.46, "hydrogen_bonds_accepted": 0}, {"atoms": "Si2–Si1", "group": "SiH₃", "length_ang": 2.344, "bond_order": 0.97, "charge": 0.42, "angle_from_the_leaving_atom": 103}, {"atoms": "Si2–Si3", "group": "SiH₃", "length_ang": 2.346, "bond_order": 0.97, "charge": 0.43, "angle_from_the_leaving_atom": 102}, {"atoms": "Si2–Si4", "group": "SiH₃", "length_ang": 2.346, "bond_order": 0.97, "charge": 0.43, "angle_from_the_leaving_atom": 102}]}, {"point": "held point 1", "what": "No lower saddle was found for this part, in which Si2–O7 forms. In its place this is the structure relaxed with Si2–O7 held apart, from which DFT falls to the bonded side when it's let go.", "force_left_on_that_bond_eV_per_ang": 0.1, "free_energy_at_25_C_kJ_per_mol": {"ωB97M-V": 36.2, "PBE0-D3(BJ)": 38.2, "r²SCAN-D4": 36.1, "LC-ωPBE-D3(BJ)": 40.0, "ωB97M-V in C-PCM": 32.2}, "energy_without_thermal_terms_by_ωB97M-V_kJ_per_mol": -21.9, "centre": "Si2", "centre's_charge": 0.22, "centre's_neighbours": [{"atoms": "Si2–Cl5", "group": "Cl, which leaves", "length_ang": 2.145, "bond_order": 0.79, "charge": -0.4, "hydrogen_bonds_accepted": 0}, {"atoms": "Si2–Si1", "group": "SiH₃", "length_ang": 2.348, "bond_order": 0.97, "charge": 0.41, "angle_from_the_leaving_atom": 103}, {"atoms": "Si2–Si3", "group": "SiH₃", "length_ang": 2.347, "bond_order": 0.97, "charge": 0.42, "angle_from_the_leaving_atom": 102}, {"atoms": "Si2–Si4", "group": "SiH₃", "length_ang": 2.353, "bond_order": 0.97, "charge": 0.43, "angle_from_the_leaving_atom": 106}, {"atoms": "Si2–O7", "group": "OH₂", "length_ang": 3.367, "bond_order": 0, "charge": -0.84, "hydrogen_bonds_accepted": 0, "angle_from_the_leaving_atom": 170}], "other_imaginary_modes_counted_as_real_per_cm": ["5i"]}, {"point": "intermediate 1", "what": "an adduct", "molecules": "Si₄H₁₁OCl + OH⁻ + 3 H₂O", "free_energy_at_25_C_kJ_per_mol": {"ωB97M-V": 18.5, "PBE0-D3(BJ)": 17.2, "r²SCAN-D4": 13.1, "LC-ωPBE-D3(BJ)": 22.3, "ωB97M-V in C-PCM": 1.0}, "energy_without_thermal_terms_by_ωB97M-V_kJ_per_mol": -46.4, "centre": "Si2", "centre's_charge": 0.37, "centre's_neighbours": [{"atoms": "Si2–Cl5", "group": "Cl, which leaves", "length_ang": 2.69, "bond_order": 0.26, "charge": -0.7, "hydrogen_bonds_accepted": 0}, {"atoms": "Si2–Si1", "group": "SiH₃", "length_ang": 2.34, "bond_order": 0.97, "charge": 0.4, "angle_from_the_leaving_atom": 81}, {"atoms": "Si2–Si3", "group": "SiH₃", "length_ang": 2.336, "bond_order": 0.98, "charge": 0.42, "angle_from_the_leaving_atom": 80}, {"atoms": "Si2–Si4", "group": "SiH₃", "length_ang": 2.336, "bond_order": 0.98, "charge": 0.42, "angle_from_the_leaving_atom": 80}, {"atoms": "Si2–O7", "group": "OH₂", "length_ang": 1.831, "bond_order": 0.49, "charge": -0.75, "hydrogen_bonds_accepted": 0, "angle_from_the_leaving_atom": 178}], "imaginary_modes_counted_as_real_per_cm": ["31i"]}, {"point": "saddle 1", "what": "Between the two ends of its descents, Si2–Cl5 breaks, H20 moves from O6 to O10 and H21 moves from O7 to O6.", "unstable_mode_per_cm": "246i", "that_mode_mostly_changes": ["O6–H21", "O10–H20", "O7–H21"], "free_energy_at_25_C_kJ_per_mol": {"ωB97M-V": 16.6, "PBE0-D3(BJ)": 13.4, "r²SCAN-D4": 9.0, "LC-ωPBE-D3(BJ)": 18.6, "ωB97M-V in C-PCM": -0.3}, "energy_without_thermal_terms_by_ωB97M-V_kJ_per_mol": -45.1, "note": "By ωB97M-V, with the thermal terms, it lies under a neighbouring minimum, and so is no barrier from that side.", "centre": "Si2", "centre's_charge": 0.38, "centre's_neighbours": [{"atoms": "Si2–Cl5", "group": "Cl, which leaves", "length_ang": 2.746, "bond_order": 0.23, "charge": -0.72, "hydrogen_bonds_accepted": 0}, {"atoms": "Si2–Si1", "group": "SiH₃", "length_ang": 2.341, "bond_order": 0.97, "charge": 0.39, "angle_from_the_leaving_atom": 79}, {"atoms": "Si2–Si3", "group": "SiH₃", "length_ang": 2.337, "bond_order": 0.98, "charge": 0.42, "angle_from_the_leaving_atom": 79}, {"atoms": "Si2–Si4", "group": "SiH₃", "length_ang": 2.336, "bond_order": 0.98, "charge": 0.42, "angle_from_the_leaving_atom": 79}, {"atoms": "Si2–O7", "group": "OH₂", "length_ang": 1.81, "bond_order": 0.51, "charge": -0.76, "hydrogen_bonds_accepted": 0, "angle_from_the_leaving_atom": 178}], "other_changing_bonds": [{"atoms": "O6–H20", "length_ang": 1.08, "bond_order": 0.57}, {"atoms": "O6–H21", "length_ang": 1.382, "bond_order": 0.28}, {"atoms": "O7–H21", "length_ang": 1.088, "bond_order": 0.56}, {"atoms": "O10–H20", "length_ang": 1.409, "bond_order": 0.28}]}, {"point": "the products' complex", "molecules": "Si₄H₁₀O + Cl⁻ + 4 H₂O", "free_energy_at_25_C_kJ_per_mol": {"ωB97M-V": -72.7, "PBE0-D3(BJ)": -70.9, "r²SCAN-D4": -72.0, "LC-ωPBE-D3(BJ)": -65.7, "ωB97M-V in C-PCM": -83.9}, "energy_without_thermal_terms_by_ωB97M-V_kJ_per_mol": -142.8, "centre": "Si2", "centre's_charge": 0.5, "centre's_neighbours": [{"atoms": "Si2–Cl5", "group": "Cl, which leaves", "length_ang": 4.138, "bond_order": 0, "charge": -0.75, "hydrogen_bonds_accepted": 3}, {"atoms": "Si2–Si1", "group": "SiH₃", "length_ang": 2.354, "bond_order": 0.95, "charge": 0.36}, {"atoms": "Si2–Si3", "group": "SiH₃", "length_ang": 2.355, "bond_order": 0.96, "charge": 0.35}, {"atoms": "Si2–Si4", "group": "SiH₃", "length_ang": 2.349, "bond_order": 0.97, "charge": 0.38}, {"atoms": "Si2–O8", "group": "OH", "length_ang": 1.674, "bond_order": 0.74, "charge": -0.88, "hydrogen_bonds_accepted": 1}]}], "barrier": {"at_25_C_kJ_per_mol": {"ωB97M-V": 36.2, "PBE0-D3(BJ)": 38.2, "r²SCAN-D4": 36.1, "LC-ωPBE-D3(BJ)": 40.0, "ωB97M-V in C-PCM": 32.2}, "range_over_the_methods_kJ_per_mol": 7.8, "that_range_as_percent_of_ωB97M-V's_barrier": 22, "by_ωB97M-V_it_runs": "from the separate reactants to held point 1", "its_parts_by_ωB97M-V_kJ_per_mol": {"energy_in_a_vacuum": -69.8, "the_continuum": 47.9, "zero_point_energy": 6.5, "thermal_enthalpy": -0.9, "minus_T_times_entropy": 52.5}, "the_same_rise_by_the_structures'_B3LYP-D4_kJ_per_mol": 39.1}, "rates": [{"celsius": 25, "barrier_by_ωB97M-V_kJ_per_mol": 36.2, "log10_of_the_rate_per_second_with_1_mol_per_L_of_etchant": {"ωB97M-V": 6.5, "PBE0-D3(BJ)": 6.1, "r²SCAN-D4": 6.5, "LC-ωPBE-D3(BJ)": 5.8, "ωB97M-V in C-PCM": 7.2}, "log10_of_the_dilute_rate_constant_from_the_separate_reactants_by_ωB97M-V_L_per_mol_s": 6.5}, {"celsius": 80, "barrier_by_ωB97M-V_kJ_per_mol": 46.1, "log10_of_the_rate_per_second_with_1_mol_per_L_of_etchant": {"ωB97M-V": 6.1, "PBE0-D3(BJ)": 5.8, "r²SCAN-D4": 6.1, "LC-ωPBE-D3(BJ)": 5.5, "ωB97M-V in C-PCM": 6.6}}], "another_path": {"mechanism": "direct: no adduct of the new group was found to lie on the path", "points": ["the reactants' complex", {"point": "held point 2", "what": "No lower saddle was found for this part, in which Si2–O8 forms, Si2–Cl5 breaks and H23 moves from O8 to O7. In its place this is the structure relaxed with Si2–O8 held apart, from which DFT falls to the bonded side when it's let go.", "force_left_on_that_bond_eV_per_ang": 0.13, "free_energy_at_25_C_kJ_per_mol": {"ωB97M-V": 38.3, "PBE0-D3(BJ)": 41.0, "r²SCAN-D4": 38.6, "LC-ωPBE-D3(BJ)": 42.2, "ωB97M-V in C-PCM": 34.6}, "energy_without_thermal_terms_by_ωB97M-V_kJ_per_mol": -26.2, "centre": "Si2", "centre's_charge": 0.23, "centre's_neighbours": [{"atoms": "Si2–Cl5", "group": "Cl, which leaves", "length_ang": 2.145, "bond_order": 0.79, "charge": -0.4, "hydrogen_bonds_accepted": 0}, {"atoms": "Si2–Si1", "group": "SiH₃", "length_ang": 2.354, "bond_order": 0.96, "charge": 0.42, "angle_from_the_leaving_atom": 106}, {"atoms": "Si2–Si3", "group": "SiH₃", "length_ang": 2.346, "bond_order": 0.97, "charge": 0.41, "angle_from_the_leaving_atom": 103}, {"atoms": "Si2–Si4", "group": "SiH₃", "length_ang": 2.346, "bond_order": 0.97, "charge": 0.41, "angle_from_the_leaving_atom": 103}, {"atoms": "Si2–O8", "group": "OH₂", "length_ang": 3.366, "bond_order": 0, "charge": -0.8, "hydrogen_bonds_accepted": 1, "angle_from_the_leaving_atom": 170}]}, "the products' complex"], "barrier_at_25_C_kJ_per_mol": {"ωB97M-V": 38.3, "PBE0-D3(BJ)": 41.0, "r²SCAN-D4": 38.6, "LC-ωPBE-D3(BJ)": 42.2, "ωB97M-V in C-PCM": 34.6}}, "net_reaction": {"about": "That bond's reaction with the neutral reagent, between separate molecules in the continuum with no explicit water, each at 1 mol/L but for water, which is pure. Against eight measured equilibria, ωB97M-V's net reactions are 28 kJ/mol (109%) too favourable for the four in which HF replaces a borate's OH, and 6 (47%) off on average for the rest.", "smiles": "O + [SiH3][Si]([SiH3])([SiH3])Cl >> Cl + O[Si]([SiH3])([SiH3])[SiH3]", "free_energy_at_25_C_kJ_per_mol": {"ωB97M-V": 22.1, "PBE0-D3(BJ)": 27.0, "r²SCAN-D4": 20.6, "LC-ωPBE-D3(BJ)": 23.1, "CCSD(T)": 24.1, "ωB97M-V in C-PCM": 15.8}, "energy_without_thermal_terms_by_ωB97M-V_kJ_per_mol": 36.6}, "other_saddles_or_held_points": {"about": "These are the structures' own B3LYP-D4 energies, with no thermal terms, above the reactants' complex. None is on the paths above.", "list": [{"between": ["the products' complex", "an adduct"], "is_a_saddle": true, "energy_kJ_per_mol": 0.2, "changing_bonds_ang": ["Si–Cl 2.32"]}, {"between": ["the reactants' complex", "an adduct"], "is_a_saddle": true, "energy_kJ_per_mol": 22.9, "changing_bonds_ang": ["Si–O 2.48"]}]}, "starts_in_the_search": 10298, "doubts": ["Some of these results are doubtful; see the notes after them."], "series": ["Si–Cl, with H or SiH₃ on the centre, in which what changes is the number of SiH₃ groups on the centre", "Si(SiH₃)₃–Cl with each etchant"], "structures_ang": {"the separate cluster": ["Si 0.657 1.879 1.065", "Si -0.379 0.236 -0.254", "Si 1.070 -0.647 -1.876", "Si -1.388 -1.443 1.040", "Cl -1.948 1.209 -1.313", "H -0.328 2.460 2.014", "H 1.196 2.957 0.197", "H 1.770 1.257 1.828", "H 1.616 0.451 -2.715", "H 2.188 -1.349 -1.195", "H 0.336 -1.608 -2.739", "H -2.103 -2.399 0.157", "H -0.334 -2.166 1.799", "H -2.352 -0.836 1.992"], "the reactants' complex": ["Si 1.223 1.562 -0.340", "Si 0.629 0.333 -2.245", "Si -1.589 0.562 -2.974", "Si 1.449 -1.863 -2.335", "Cl 1.755 1.322 -3.845", "O 0.525 -1.866 1.803", "O -0.722 -0.866 -0.413", "O -2.367 0.547 1.254", "O 1.064 1.803 3.616", "O -0.722 -0.054 3.152", "H 2.168 2.655 -0.697", "H 0.024 2.172 0.285", "H 1.891 0.684 0.655", "H -1.658 1.440 -4.173", "H -2.148 -0.766 -3.337", "H -2.441 1.157 -1.912", "H 1.935 -2.301 -1.001", "H 2.578 -1.962 -3.297", "H 0.379 -2.797 -2.775", "H 0.057 -1.170 2.395", "H -0.203 -1.296 0.314", "H -1.389 -0.329 0.085", "H 1.461 -1.617 1.809", "H -3.211 0.100 1.413", "H 1.829 1.541 3.084", "H 0.373 1.079 3.446", "H -1.777 0.311 2.060", "H -1.115 -0.382 3.973"], "held point 1": ["Si 1.475 1.909 -0.564", "Si 0.742 0.754 -2.473", "Si -1.554 0.907 -2.938", "Si 1.627 -1.421 -2.629", "Cl 1.602 1.878 -4.085", "O 1.260 -1.635 1.838", "O -0.556 -1.452 -0.287", "O -1.712 0.734 1.025", "O -1.637 -1.330 4.789", "O -0.266 0.065 3.065", "H 2.924 2.196 -0.742", "H 0.748 3.199 -0.440", "H 1.289 1.113 0.670", "H -1.961 2.336 -2.892", "H -1.781 0.394 -4.315", "H -2.385 0.131 -1.988", "H 0.586 -2.400 -3.028", "H 2.249 -1.839 -1.349", "H 2.684 -1.414 -3.678", "H 0.716 -0.936 2.351", "H 0.143 -1.602 0.390", "H -1.056 -0.689 0.083", "H 2.076 -1.181 1.583", "H -1.163 0.521 1.863", "H -1.111 -0.758 4.133", "H -2.504 -0.904 4.851", "H -2.636 0.617 1.287", "H 0.200 0.806 3.477"], "intermediate 1": ["Si 1.563 1.994 -0.719", "Si 0.423 0.246 -1.777", "Si -1.521 0.802 -2.947", "Si 1.712 -1.533 -2.574", "Cl 1.521 1.423 -3.933", "O 1.130 -1.327 1.558", "O -0.350 -0.596 -0.347", "O -1.786 0.758 1.222", "O -1.572 -1.492 4.850", "O -0.292 0.048 3.149", "H 3.027 1.910 -0.960", "H 1.077 3.318 -1.187", "H 1.354 1.944 0.758", "H -1.621 2.269 -3.155", "H -1.563 0.123 -4.268", "H -2.735 0.376 -2.190", "H 1.283 -1.934 -3.938", "H 1.566 -2.729 -1.692", "H 3.154 -1.179 -2.605", "H 1.042 -2.259 1.809", "H 0.293 -0.987 0.376", "H -1.026 -0.040 0.220", "H 0.602 -0.780 2.274", "H -1.216 0.519 2.063", "H -1.088 -0.873 4.214", "H -2.488 -1.179 4.852", "H -2.670 0.395 1.380", "H 0.182 0.783 3.564"], "saddle 1": ["Si 1.399 1.928 -0.762", "Si 0.239 0.155 -1.756", "Si -1.700 0.720 -2.931", "Si 1.542 -1.591 -2.601", "Cl 1.319 1.356 -3.977", "O 0.934 -1.438 1.536", "O -0.489 -0.680 -0.325", "O -1.970 0.625 1.299", "O -1.466 -1.341 5.090", "O -0.290 0.000 3.148", "H 2.858 1.847 -1.030", "H 0.896 3.245 -1.234", "H 1.224 1.899 0.721", "H -1.798 2.187 -3.138", "H -1.752 0.038 -4.249", "H -2.913 0.299 -2.168", "H 2.978 -1.217 -2.655", "H 1.093 -1.991 -3.959", "H 1.432 -2.796 -1.725", "H 0.474 -0.804 2.280", "H 0.191 -1.062 0.434", "H -1.157 -0.129 0.233", "H 1.846 -1.128 1.432", "H -1.948 1.579 1.131", "H -0.989 -0.827 4.365", "H -0.877 -2.082 5.297", "H -1.323 0.463 2.084", "H 0.247 0.742 3.459"], "the products' complex": ["Si 2.340 -0.314 2.969", "Si 1.296 -0.392 0.860", "Si 0.232 -2.481 0.646", "Si 2.907 -0.212 -0.840", "Cl -2.593 0.753 1.690", "O -0.479 2.063 -1.740", "O -3.068 -1.077 -0.912", "O 0.263 0.911 0.671", "O -3.020 2.691 -0.769", "O -1.029 -0.430 -2.730", "H 1.340 -0.436 4.064", "H 3.311 -1.435 3.094", "H 3.075 0.967 3.153", "H -0.914 -2.624 1.581", "H -0.247 -2.723 -0.740", "H 1.240 -3.526 0.978", "H 3.616 1.094 -0.778", "H 2.269 -0.337 -2.179", "H 3.906 -1.303 -0.688", "H -0.107 1.720 -0.897", "H -2.332 -0.861 -1.528", "H -2.897 -0.536 -0.114", "H -0.649 0.855 1.068", "H -1.379 2.369 -1.478", "H -2.948 2.140 0.046", "H -3.106 3.600 -0.444", "H -0.238 -0.961 -2.551", "H -0.791 0.485 -2.432"], "held point 2": ["Si -1.525 -1.894 2.154", "Si 0.691 -1.646 1.400", "Si 1.475 0.560 1.561", "Si 1.092 -2.777 -0.616", "Cl 1.921 -2.700 2.806", "O 2.369 0.476 -1.999", "O -0.168 1.074 -2.190", "O -1.665 -0.097 -0.437", "O -0.613 3.454 -1.260", "O -2.292 2.351 0.701", "H -2.112 -0.589 2.548", "H -2.378 -2.539 1.124", "H -1.509 -2.774 3.355", "H 2.937 0.590 1.300", "H 1.238 1.016 2.957", "H 0.780 1.476 0.630", "H 2.547 -2.780 -0.914", "H 0.351 -2.173 -1.749", "H 0.644 -4.185 -0.442", "H 2.775 1.243 -1.572", "H 1.384 0.715 -2.081", "H -0.472 0.990 -3.104", "H -1.097 0.314 -1.183", "H -2.293 -0.687 -0.876", "H 0.234 3.769 -0.912", "H -0.412 2.533 -1.661", "H -2.183 1.426 0.380", "H -1.718 2.856 0.081"]}, "notes_on_the_results": {"doubts": ["The highest point of the climb is held point 1, and no saddle, so the barrier is only a rough one."]}, "run_times": ["search by a learned potential (OrbMol-v2) plus a model of solvation (28 atoms): 551 s on 32 vCPUs (AMD EPYC).", "convergence of saddles, with the descents to their ends, by B3LYP-D4 in C-PCM water, in PySCF, 5 runs (28 atoms): 286 to 742 s each on 8 vCPUs (AMD EPYC, Intel Xeon).", "relaxation of the lowest candidates by B3LYP-D4 in C-PCM water, in PySCF, 3 runs (28 atoms): 336 to 491 s each on 8 vCPUs (AMD EPYC, Intel Xeon).", "vibrations by B3LYP-D4 in C-PCM water, in PySCF, 6 runs (28 atoms): 540 to 771 s each on 32 vCPUs (AMD EPYC, Intel Xeon).", "def2-TZVPD single points in PySCF, in four functionals in SMD water, and in ωB97M-V also in C-PCM and a vacuum, 13 runs (2 to 28 atoms): 9 to 1,228 s each on 4 vCPUs (AMD EPYC, Intel Xeon).", "search by a learned potential (OrbMol-v2) plus a model of solvation, 3 runs (14 to 15 atoms): 21 to 384 s each on 16 vCPUs (AMD EPYC).", "relaxation of the lowest candidates by B3LYP-D4 in C-PCM water, in PySCF, 5 runs (2 to 15 atoms): 16 to 130 s each on 4 vCPUs (AMD EPYC).", "vibrations by B3LYP-D4 in C-PCM water, in PySCF, 2 runs (14 to 15 atoms): 125 to 177 s each on 16 vCPUs (AMD EPYC).", "search by a learned potential (OrbMol-v2) plus a model of solvation, with no result as it stopped with an error: 64 s on 16 vCPUs (AMD EPYC).", "vibrations by B3LYP-D4 in C-PCM water, in PySCF, 3 runs (2 to 14 atoms): 7 to 258 s each on 4 vCPUs (AMD EPYC, Intel Xeon).", "search by a learned potential (OrbMol-v2) plus a model of solvation, 2 runs (2 to 3 atoms): 9 to 10 s each on 4 vCPUs (AMD EPYC)."]}